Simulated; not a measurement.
{"formula": "SrLaCrO4", "space_group": "I4mm", "property": "refractive index and optical absorption", "method": {"name": "r²SCAN+U by independent particles, moved to HSE06's gap, without excitons, local fields, phonons or spin–orbit coupling", "program": "dft", "known_error": "We have no test on magnets, and in our tests on 54 other crystals with direct gaps over 1.2 eV, it missed the refractive index measured below the gap by 3% on average."}, "notes": ["In a magnet one shift for all transitions is crude, and those within an ion's own shell, which colour many such crystals, are missing. r²SCAN+U misplaces the f levels of La, so the transitions from or to them are unreliable.", "The onsets share the error of HSE06's gap. In our tests on 44 magnetic insulators of 3d metals, HSE06 missed the measured gap, mostly an edge of absorption, by 0.7 eV on average, and was usually too wide.", "The remaining notes are on the crystal's structure and ground state.", "In our tests on oxides, the gap in r²SCAN with a U missed measured ones by 0.5 eV on average, and was about as often too wide as too narrow.", "r²SCAN+U can choose the wrong magnetic order, or give one to a crystal that really has none."], "caution": "Some of these results are doubtful; see the notes after them.", "structure": {"cell": {"a": 3.871, "c": 12.416}, "sites": [["Sr", "2a", 0, 0, 0], ["La", "2a", 0, 0, 0.2824], ["Cr", "2a", 0, 0, 0.6387], ["O", "2a", 0, 0, 0.4724], ["O", "2a", 0, 0, 0.804], ["O", "4b", 0, 0.5, 0.1458]], "relaxed_in": "r²SCAN+U (U = 1 eV on Cr)", "starting_structure": "a calculated one, made by putting other elements into a structure from the Materials Project or the Crystallography Open Database and relaxing it with the learned potential PET-OMat"}, "values": {"refractive_index_at_long_wavelengths": 2.07, "electronic_permittivity": 4.3, "refractive_index_at_589_nm": 2.12, "refractive_index_at_589_nm_by_polarisation": {"across c": 2.11, "along c": 2.15}, "birefringence_at_long_wavelengths": 0.043, "birefringence_at_589_nm": 0.045, "abbe_number": 33, "onset_of_direct_absorption_at_1_per_μm_eV": 4.47, "onset_above_band_gap_eV": 0.77, "onset_of_direct_absorption_at_10_per_μm_eV": 5.3, "direct_absorption_at_589_nm_per_μm": 0, "efficiency_of_an_ideal_solar_cell_0.5_μm_thick_by_direct_absorption_percent": 0.0}, "ground_state": {"method": "r²SCAN+U", "program": "dft", "energy_above_hull_meV_per_atom": 0, "magnetic_order": "antiferromagnetic"}, "notes_on_the_results": {"notes": ["Every transition is moved up by 1.20 eV, which makes the least direct gap 3.89 eV, as in HSE06. The band gap in HSE06 is 3.70 eV, and without phonons nothing is absorbed between the two.", "The transition across r²SCAN+U's least direct gap is weak: its Kane energy 2|p|²/m is 0.02 eV, as a mean over polarisations (0.03 across c and 0.00 along c). That is summed over the 2 transitions within about 0.03 eV of the lowest. The first transition at that point whose mean Kane energy is 1 eV or more lies 1.85 eV higher.", "Direct absorption that is under 1 per μm, but can still matter in a thick piece, begins at the least direct gap of 3.89 eV.", "The polarisations' onsets lie close together: their spread, from where one reaches 1 per μm to where all do, is 0.05 eV.", "Up to 11 eV, the mean ε₂, smoothed, has a peak of 6.3 at 8.9 eV.", "The order of its spins splits polarisations that the given structure makes alike, so the spread of the onsets is unsure, and the birefringence may owe something to that order."]}, "run_times": {"this_property": ["HSE06 single point with band energies (14 atoms, 36 k-points, bands at 3 k-points, spin-polarised): 33 s on 16 vCPUs (AMD EPYC).", "r²SCAN+U single point with independent-particle optics, 2 runs (14 atoms, 200 k-points, spin-polarised): 21 s (1 k-point for the optics, 67 empty bands) and 6.2 min (85 empty bands) on 16 vCPUs (AMD EPYC).", "Together these used 1.9 vCPU-hours."]}}